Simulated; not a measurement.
{"formula": "Sc4MgCo", "space_group": "F-43m", "property": "magnetic ground state among collinear orders", "method": {"name": "r²SCAN", "program": "dft", "known_error": "On metals of V to Ni other than oxides and halides in our tests, it told rightly whether a magnet has a net moment or is an antiferromagnet in 82 of 96, made strong magnets' net moments 14% too large on average, and gave moments to 13 of 22 that have no magnetic order. Its competing phases and elements may have used any of our builds. Put on one zero, their energies agreed within 0.13 meV per atom in nine of ten, but about one magnetic run in fifty ended in another state."}, "notes": ["The moments are spins alone, and a site's is that within a sphere whose radius is about 0.4 of its atom's shortest bond.", "A label such as Sc1 counts that element's sites, in the structure's order.", "The polarisation is averaged over about 0.1 eV.", "Moments that are too large can reverse the polarisation's sign, as they do in iron.", "r²SCAN puts the magnetic metals Cr, Fe and Co too low in energy beside many of their compounds, so one that has been made can seem unstable, most of all where that element is among its competing phases.", "In our tests r²SCAN made most magnetic metals' net moments too large, a few by over half. A weak moment can be several times too large, and even a large one may not be real."], "caution": "Some of these results are doubtful; see the notes after them.", "values": {"magnetic_order": "ferrimagnetic", "kind_of_order_is_decided_in_this_method": false, "net_moment_μB_per_formula_unit": 0.97, "magnetisation_T": 0.089, "site_moments_μB": {"Sc1": 0.14, "Sc2": 0.19, "Sc3": 0.14, "Co": -0.4}, "spin_polarisation_at_fermi_level_percent": 15, "list_of_orders": [{"order": "the ground state's order (spins opposed in all of the Co–Sc2 pairs at 3.23 Å and none of the Co–Co pairs at 5.02 Å)", "energy_meV_per_magnetic_atom": 0}, {"order": "spins opposed in all of the Co–Sc2 pairs at 3.23 Å and half of the Co–Co pairs at 5.02 Å (0.2 μB on only half of the Sc)", "energy_meV_per_magnetic_atom": 3.5}, {"order": "spins opposed in 2/3 of the Co–Co pairs at 5.02 Å (0.1 μB on Sc)", "energy_meV_per_magnetic_atom": 4.9}]}, "structure": {"cell": {"a": 12.693}, "sites": [["Sc", "16e", 0.0935, 0.0935, 0.0935], ["Sc", "24f", 0.3116, 0, 0], ["Sc", "24g", 0.5639, 0.25, 0.25], ["Mg", "16e", 0.3309, 0.3309, 0.3309], ["Co", "16e", 0.8898, 0.8898, 0.8898]], "relaxed_in": "r²SCAN", "starting_structure": "a calculated one from the Alexandria database"}, "ground_state": {"method": "r²SCAN", "program": "dft", "energy_above_hull_meV_per_atom": 78}, "notes_on_the_results": {"notes": ["By their coarse meshes of k-points, the list's energies can be several meV off.", "The magnetic order is undecided, since the lowest states are too close to rank with confidence. One of them has opposed spins and no net moment, and the values are for another. The largest moments, on Co, are outweighed by an opposed spin that is spread over the other atoms and between them. DFT often gives a metal weak moments that the real one lacks, so this one's may not be real.", "This is the lowest state found from 47 collinear starts. The list's distances and energies, per Co, are from rougher runs with fewer k-points, on the structure relaxed from parallel spins. Some spins of a parallel start turned over by themselves, so there is no relaxed parallel state to compare with. The list leaves out the state without moments, which lies at +13.2."]}}